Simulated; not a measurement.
{"formula": "KCu2F8", "space_group": "I422", "property": "Bader charges", "method": {"name": "r²SCAN, with Bader's analysis of the density", "program": "our DFT code", "known_error": "In our tests on over 100 crystals, our DFT code's and VASP's mean charges of an element differed by 0.01 e in the median, and by about 0.3 e at most, in perchlorates, where our DFT code's match a calculation with all the electrons."}, "notes": ["A Bader charge is not an oxidation state: in a salt it's usually smaller, and in an alloy it also counts how the atoms share the space.", "Our own script averages the atoms' charges, and gives any maximum of the density on a bond between two like atoms of a non-metal or metalloid to those atoms.", "Electrons between the atoms, as in an electride, count as an atom's unless the density has a maximum there.", "The remaining notes are on the crystal's structure and ground state.", "Without a U, r²SCAN can turn an insulating oxide or halide with moments into a metal.", "r²SCAN can give a metal moments that are too large, or that the real one lacks, and can choose the wrong order."], "caution": "The crystal's structure or ground state is in some doubt; see the notes after the results.", "structure": {"cell": {"a": 5.34, "c": 12.289}, "sites": [["K", "2a", 0, 0, 0], ["Cu", "4d", 0, 0.5, 0.25], ["F", "16k", 0.1659, 0.3366, 0.6514]], "relaxed_in": "r²SCAN", "starting_structure": "a calculated one from the Alexandria database"}, "values": {"mean_charges_e": {"K": 0.93, "Cu": 1.66, "F": -0.53}, "mean_basin_volumes_Å3": {"K": 19.6, "Cu": 8.7, "F": 15.0}}, "ground_state": {"method": "r²SCAN", "program": "our DFT code", "energy_above_hull_meV_per_atom": 142, "magnetic_order": "ferromagnetic", "kind_of_order_is_decided_in_this_method": false}, "notes_on_the_results": {"notes": ["The basins leave out 10% of the cell, where the density is under 0.001 electrons per bohr³.", "The remaining notes are on the crystal's structure and ground state.", "The magnetic order is undecided, since the lowest states are too close to rank with confidence.", "The ground state's Fermi level lies about 0.2 eV below a gap of about 1.7 eV, with 1 hole between them for every 11 atoms."]}, "run_times": {"this_property": ["Our DFT code, r²SCAN single point with Bader charges (11 atoms, 512 k-points, spin-polarised): 33 s on 16 vCPUs (Intel Xeon)."]}}